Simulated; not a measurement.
{"formula": "MoSb2", "space_group": "Cmc2_1", "property": "relaxed structure and formation energy", "method": {"name": "r²SCAN", "program": "dft", "known_error": "On compounds other than oxides and halides in our tests, it missed measured formation enthalpies by 0.06 eV per atom and volumes by 1.6% on average. Its competing phases and elements may have used any of our builds. Put on one zero, their energies agreed within 0.13 meV per atom in nine of ten, but about one magnetic run in fifty ended in another state."}, "notes": ["A learned potential took the relaxation's first steps, and DFT finished it. No distortion of lower symmetry was looked for, except any that an order of spins or orbitals brings, so the crystal may be unstable against one.", "The values with spin–orbit coupling rest on a further run, with no atom moved. All the others leave it out.", "The hull is built from a list of measured and predicted phases of these elements, in the same method. Most of those were relaxed by a learned potential and then loosely by DFT, which in a few left the potential's cell as it was.", "In our tests the cohesive energies of 22 transition metals missed by 0.4 eV per atom on average, and a compound carries its elements' errors in proportion.", "A label such as Sb1 counts that element's sites, in the structure's order.", "The formation energy is relative to bcc Mo and rhombohedral Sb."], "caution": "Some of these results are doubtful; see the notes after them.", "structure": {"cell": {"a": 3.425, "b": 12.872, "c": 5.937}, "sites": [["Mo", "4a", 0, 0.0981, 0], ["Sb", "4a", 0, 0.2922, 0.2146], ["Sb", "4a", 0, 0.4393, 0.8603]], "relaxed_in": "r²SCAN", "before_relaxation": {"source": "a calculated one from the Open Quantum Materials Database", "space_group": "Cmc2_1", "cell": {"a": 3.424, "b": 12.935, "c": 5.95}, "sites": [["Mo", "4a", 0, 0.0985, 0], ["Sb", "4a", 0, 0.2904, 0.2177], ["Sb", "4a", 0, 0.4387, 0.8616]]}}, "values": {"formation_energy_eV_per_atom": 0.077, "energy_above_hull_meV_per_atom": 77, "cohesive_energy_eV_per_atom": 3.5, "band_gap_eV": 0.0, "states_at_fermi_level_per_eV_per_atom": 0.14, "unenhanced_sommerfeld_coefficient_mJ_per_K2_per_mol_of_atoms": 0.33, "density_g_per_cm3": 8.61, "volume_Å3_per_atom": 21.81, "magnetic_order": "none", "formation_energy_with_spin_orbit_eV_per_atom": 0.081, "band_gap_with_spin_orbit_eV": 0.0, "states_at_fermi_level_with_spin_orbit_per_eV_per_atom": 0.15, "dimensions_of_bonding": 3, "is_polar": true, "nearest_neighbours_Å": {"Mo–Sb": 2.78}, "neighbours": {"Mo": "7 Sb (2 at 2.78, 4 at 2.79 and 1 at 2.81 Å)", "Sb1": "3 Mo (2 at 2.79 and 1 at 2.81 Å) and 1 Sb at 2.83 Å", "Sb2": "4 Mo (2 at 2.78 and 2 at 2.79 Å) and 1 Sb at 2.83 Å"}, "shortest_distances_of_other_pairs_Å": {"Mo–Mo": 3.43}, "lowest_mixture_of_other_formulas": [{"formula": "Sb", "share_of_atoms": 0.667}, {"formula": "Mo", "share_of_atoms": 0.333}], "energy_above_that_mixture_meV_per_atom": 77}, "notes_on_the_results": {"notes": ["The states at the Fermi level are averaged over about 0.1 eV. Its bands overlap so little that this average may be what gives it most of them, so they and the Sommerfeld coefficient are only rough.", "Another structure of this formula, one built by analogy in space group C2/m, lies 72 meV per atom below the crystal. That structure has a formation energy of 0.006 eV per atom and 21.5 Å³ per atom, and is listed with 6 atoms in its primitive cell. On its own mesh of k-points, that structure's gap is zero in r²SCAN.", "The relaxed crystal is itself among the listed phases, one built by analogy with a form of MoP₂.", "No lower state came from starting with parallel spins.", "It has no gap, as the valence and conduction bands overlap, by at least 0.17 eV.", "With spin–orbit coupling it has no gap, as the valence and conduction bands overlap by at least 0.14 eV. Without it there is none, as they overlap by at least 0.17 eV. The two overlaps come from different k-points, so a change in them needn't all be the coupling's.", "Its bands, in r²SCAN, touch or overlap only slightly, and that functional can close a real gap."]}, "run_times": {"relaxation_and_ground_state": ["The learned potential PET-MAD, first guess at the structure, which DFT may not use (6 atoms): 7 s on 4 vCPUs (AMD EPYC).", "r²SCAN single point, 5 runs (6 atoms): from 11 s (240 k-points, light settings) to 27 s (756 k-points) on 4 vCPUs (Intel Xeon), summing to 1.7 min.", "r²SCAN relaxation (6 atoms, 360 k-points, 6 steps): 7 s on 16 vCPUs (AMD EPYC).", "r²SCAN single point with band energies, 2 runs (6 atoms, 360 k-points): 13 s (bands at 946 k-points) and 20 s (bands at 297 k-points) on 16 vCPUs.", "r²SCAN single point with band energies, 2 runs (6 atoms, 360 k-points, bands at 22 k-points): 19 to 22 s each on 4 vCPUs (Intel Xeon).", "r²SCAN single point with density of states (6 atoms, 162 k-points, 1,296-point k-mesh for the density of states): 43 s on 4 vCPUs (Intel Xeon).", "r²SCAN+SOC single point with density of states (6 atoms, 162 k-points, 1,296-point k-mesh for the density of states): 78 s on 16 vCPUs (Intel Xeon).", "r²SCAN+SOC single point with band energies (6 atoms, 162 k-points, bands at 13 k-points): 6 s on 16 vCPUs (AMD EPYC).", "Together these used 46 vCPU-minutes."]}}